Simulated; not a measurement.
{"material": "amorphous Hf₀.₅Si₀.₅O₁.₂₂N₀.₅₂ on GaN", "family": "amorphous insulators on GaN and silicon carbide", "design": {"channel": "GaN", "host": "Hf", "guest": "Si", "share": 0.5, "nitrogen": 0.3}, "what": "one cell of amorphous Hf₀.₅Si₀.₅O₁.₂₂N₀.₅₂", "formula": "Hf21N22O51Si21", "method": "Quenched from the melt with the learned potential PET-MAD, which also gave the vibrations, and relaxed with its cell in r²SCAN (our DFT code). The gap with vibrations is from one snapshot, so its difference from the gap at rest is noisy. A gap is at Γ. It passes over one filled level for every 20 anions, and up to as many empty ones that are spread over fewer than ten atoms. The optical permittivity is from r²SCAN in VASP.", "check_against_measurements": {"summary": "Barriers for holes were compared with 18 photoemission values from three groups, mostly of simple oxides on GaN. A change of insulator within one group's values was 0.63 eV off, against 1.03 eV for predicting no change, but among the metal oxides alone it was hardly better than predicting no change. Barriers for electrons failed the same check (1.6 eV off, no better than no change), and oxynitrides, the interface's own dipole and the other properties are unchecked.", "properties": {"barrier for holes": {"bar": "missed, with an error in a change of 0.63 eV, where 0.5 was allowed and predicting no change gives 1.03", "least_change_taken_as_resolved": "0.65 eV"}}, "failed": {"barrier for electrons": "an error in a change of 1.63 eV, against a bar of 0.50 and 1.60 for predicting no change"}}, "known_limit": "Against 12 measured cases on GaN and SiC, ten of this method's conduction edges were within about 0.8 eV, as often high as low. MgO's was about 3 eV too low, and that of an oxide of Al and Ti 1.5 eV too high. So a change in the barrier for electrons between insulators was no better than predicting none.", "caveats": ["By our own rule, a cell is partly crystallised if its cations' strongest Bragg peak is over half a perfect crystal's. Glassy ones have 0.15 to 0.4 of it, and some lie between.", "The hybrid's gaps of these glasses can miss those of real films by about 2 eV either way. Silica's is 9.9 eV against a measured 8.9 (Afanas'ev and Stesmans, 2000), and MgO's barriers on GaN are 2.3 eV for holes and 0.1 for electrons, against a measured 1.2 and 2.8 (Supardan and colleagues, 2019)."], "quench_ps": 14.4, "partly_crystallised": false, "density_g_cm3": 6.263, "optical_permittivity_zz": 3.817, "gap_ev": {"r2scan": 3.764, "hse06": 4.542, "dielectric_dependent_pbe0": 5.407, "dielectric_dependent_pbe0_with_vibrations": 5.342}, "cations": {"Hf": {"anions_around": 6.286, "median_bond_angstrom": 2.157}, "Si": {"anions_around": 4.0, "median_bond_angstrom": 1.676}}, "largest_force_left_ev_angstrom": 0.021, "structure_from_learned_potential": {"lattice_angstrom": [[11.32, 0.0, 0.0], [0.0, 11.32, 0.0], [0.0, 0.0, 11.32]], "sites_fractional": [["N", 0.0293, 0.065, 0.0032], ["Hf", 0.2701, 0.9743, 0.6714], ["N", 0.4431, 0.0509, 0.9354], ["N", 0.2476, 0.5414, 0.5461], ["Hf", 0.7545, 0.6849, 0.5998], ["O", 0.3304, 0.1085, 0.2812], ["Si", 0.278, 0.0185, 0.374], ["Si", 0.9812, 0.0959, 0.6166], ["Si", 0.2938, 0.6043, 0.8782], ["O", 0.3171, 0.0734, 0.5055], ["O", 0.4858, 0.508, 0.5941], ["Hf", 0.5256, 0.396, 0.0543], ["O", 0.0755, 0.9792, 0.6019], ["Si", 0.8269, 0.9332, 0.3171], ["O", 0.7611, 0.9639, 0.9679], ["O", 0.1096, 0.7118, 0.4278], ["Hf", 0.3738, 0.7037, 0.603], ["Si", 0.2278, 0.4012, 0.6158], ["N", 0.0107, 0.4935, 0.4329], ["Si", 0.2173, 0.7947, 0.0916], ["N", 0.0428, 0.1447, 0.7496], ["N", 0.3179, 0.3191, 0.5245], ["O", 0.6116, 0.9481, 0.1452], ["O", 0.7995, 0.4884, 0.3421], ["O", 0.6708, 0.6493, 0.2467], ["Si", 0.0677, 0.0344, 0.8555], ["O", 0.5702, 0.0586, 0.35], ["N", 0.212, 0.9918, 0.8417], ["Si", 0.3961, 0.1917, 0.5602], ["N", 0.628, 0.1262, 0.8165], ["O", 0.7611, 0.2795, 0.4897], ["Si", 0.9767, 0.6677, 0.101], ["N", 0.2714, 0.7086, 0.2095], ["O", 0.3922, 0.6684, 0.4184], ["O", 0.8496, 0.894, 0.1814], ["O", 0.5714, 0.4686, 0.3791], ["O", 0.321, 0.8831, 0.386], ["Hf", 0.6383, 0.3969, 0.5382], ["Si", 0.3622, 0.767, 0.3118], ["N", 0.824, 0.4234, 0.9666], ["O", 0.5988, 0.9904, 0.5719], ["Hf", 0.687, 0.1117, 0.4836], ["Si", 0.966, 0.4597, 0.9396], ["N", 0.3515, 0.4828, 0.947], ["Hf", 0.9358, 0.916, 0.0197], ["Hf", 0.616, 0.0696, 0.0041], ["Si", 0.7724, 0.3366, 0.0858], ["O", 0.6178, 0.7049, 0.0013], ["O", 0.845, 0.7032, 0.0402], ["O", 0.5321, 0.2237, 0.5116], ["N", 0.0799, 0.4125, 0.654], ["Hf", 0.9269, 0.3681, 0.5451], ["O", 0.0249, 0.5456, 0.0396], ["O", 0.2953, 0.4283, 0.2905], ["Si", 0.5691, 0.8786, 0.6513], ["Hf", 0.3856, 0.4776, 0.4324], ["O", 0.6581, 0.878, 0.7606], ["O", 0.1701, 0.5889, 0.8096], ["O", 0.0999, 0.2065, 0.2444], ["O", 0.9523, 0.5433, 0.8209], ["Hf", 0.6937, 0.7754, 0.1327], ["Hf", 0.0116, 0.8177, 0.5347], ["O", 0.4587, 0.5255, 0.1571], ["Hf", 0.257, 0.3239, 0.9233], ["Si", 0.4739, 0.1427, 0.819], ["N", 0.2771, 0.9242, 0.0785], ["N", 0.1933, 0.3696, 0.0871], ["N", 0.0451, 0.3326, 0.9064], ["O", 0.4432, 0.281, 0.8733], ["O", 0.1377, 0.0083, 0.3705], ["O", 0.2445, 0.162, 0.0098], ["Si", 0.909, 0.5803, 0.3622], ["O", 0.4264, 0.8717, 0.6778], ["Si", 0.6722, 0.5102, 0.2764], ["Hf", 0.7761, 0.0076, 0.7789], ["N", 0.6762, 0.4238, 0.1588], ["O", 0.7752, 0.5004, 0.5737], ["O", 0.2307, 0.802, 0.6176], ["O", 0.3908, 0.6307, 0.772], ["O", 0.7305, 0.6374, 0.7623], ["Hf", 0.2926, 0.5367, 0.1283], ["N", 0.005, 0.2025, 0.5084], ["Hf", 0.0046, 0.1137, 0.3584], ["Hf", 0.4692, 0.448, 0.7744], ["O", 0.8687, 0.3297, 0.7206], ["Hf", 0.0494, 0.2307, 0.0756], ["N", 0.3901, 0.1285, 0.6969], ["Hf", 0.724, 0.5894, 0.9216], ["O", 0.2918, 0.3888, 0.7452], ["O", 0.2669, 0.6875, 0.991], ["N", 0.6013, 0.4618, 0.8966], ["O", 0.868, 0.81, 0.6351], ["Si", 0.5763, 0.936, 0.2859], ["O", 0.8662, 0.6882, 0.4481], ["O", 0.5802, 0.7496, 0.582], ["Si", 0.297, 0.0222, 0.9742], ["O", 0.6994, 0.8719, 0.3417], ["O", 0.9496, 0.6351, 0.2365], ["O", 0.4925, 0.8202, 0.2715], ["N", 0.0627, 0.786, 0.0731], ["Si", 0.11, 0.5879, 0.4965], ["O", 0.8497, 0.1786, 0.8711], ["N", 0.8334, 0.0661, 0.6156], ["Hf", 0.708, 0.2981, 0.8444], ["O", 0.4307, 0.271, 0.1268], ["O", 0.6025, 0.3439, 0.702], ["Hf", 0.2835, 0.2645, 0.2113], ["O", 0.0404, 0.6405, 0.6231], ["O", 0.9404, 0.9132, 0.3987], ["N", 0.6672, 0.2444, 0.0236], ["Si", 0.0619, 0.5442, 0.729], ["O", 0.8167, 0.0774, 0.338], ["O", 0.8902, 0.2743, 0.1397], ["Si", 0.9574, 0.2528, 0.8073], ["O", 0.9563, 0.9367, 0.8348]]}, "structure_after_r2scan": {"lattice_angstrom": [[11.121, -0.049, -0.006], [-0.049, 11.158, 0.116], [-0.006, 0.116, 11.673]], "sites_fractional": [["N", 0.0267, 0.0624, 0.999], ["Hf", 0.2691, 0.9717, 0.6774], ["N", 0.4418, 0.0478, 0.9307], ["N", 0.2476, 0.5418, 0.547], ["Hf", 0.7609, 0.6869, 0.5959], ["O", 0.3316, 0.1115, 0.2952], ["Si", 0.2855, 0.0159, 0.3861], ["Si", 0.9841, 0.0994, 0.6221], ["Si", 0.2951, 0.6134, 0.8758], ["O", 0.3284, 0.066, 0.5126], ["O", 0.4849, 0.5155, 0.5909], ["Hf", 0.5244, 0.388, 0.0498], ["O", 0.0808, 0.9834, 0.6116], ["Si", 0.8284, 0.9342, 0.3158], ["O", 0.7532, 0.9586, 0.9702], ["O", 0.1126, 0.711, 0.4255], ["Hf", 0.3772, 0.7003, 0.5963], ["Si", 0.2273, 0.4012, 0.619], ["N", 0.0083, 0.4908, 0.436], ["Si", 0.2182, 0.7965, 0.091], ["N", 0.044, 0.1462, 0.7537], ["N", 0.3134, 0.317, 0.5289], ["O", 0.6127, 0.9597, 0.1504], ["O", 0.7947, 0.4808, 0.3423], ["O", 0.6673, 0.6435, 0.2398], ["Si", 0.0656, 0.0305, 0.8572], ["O", 0.5677, 0.0569, 0.3562], ["N", 0.2094, 0.9796, 0.8432], ["Si", 0.3955, 0.1912, 0.5657], ["N", 0.6273, 0.1305, 0.8176], ["O", 0.7606, 0.2807, 0.4971], ["Si", 0.975, 0.6646, 0.1052], ["N", 0.2733, 0.7067, 0.2045], ["O", 0.3921, 0.6642, 0.4122], ["O", 0.8504, 0.9009, 0.1831], ["O", 0.5661, 0.4627, 0.3769], ["O", 0.3305, 0.8796, 0.383], ["Hf", 0.635, 0.3995, 0.5395], ["Si", 0.3634, 0.7634, 0.3066], ["N", 0.8217, 0.4309, 0.9678], ["O", 0.5958, 0.993, 0.5748], ["Hf", 0.6882, 0.1115, 0.4856], ["Si", 0.9664, 0.4642, 0.9399], ["N", 0.3483, 0.4879, 0.9428], ["Hf", 0.9305, 0.9126, 0.0208], ["Hf", 0.6122, 0.0709, 0.0045], ["Si", 0.7727, 0.3377, 0.0828], ["O", 0.6136, 0.7097, 0.9993], ["O", 0.8416, 0.7033, 0.0461], ["O", 0.5325, 0.2254, 0.5165], ["N", 0.0787, 0.4135, 0.6597], ["Hf", 0.9253, 0.3677, 0.551], ["O", 0.0271, 0.5465, 0.0393], ["O", 0.2976, 0.427, 0.2897], ["Si", 0.5689, 0.8784, 0.6532], ["Hf", 0.3819, 0.4748, 0.43], ["O", 0.6601, 0.8781, 0.7586], ["O", 0.1716, 0.5991, 0.8043], ["O", 0.1021, 0.1916, 0.2401], ["O", 0.9541, 0.5493, 0.8227], ["Hf", 0.6836, 0.7762, 0.1311], ["Hf", 0.0288, 0.8242, 0.5318], ["O", 0.458, 0.5174, 0.1493], ["Hf", 0.2533, 0.3268, 0.9193], ["Si", 0.4717, 0.1445, 0.819], ["N", 0.2774, 0.9296, 0.0804], ["N", 0.1975, 0.3633, 0.0871], ["N", 0.0455, 0.336, 0.9083], ["O", 0.4421, 0.2832, 0.8734], ["O", 0.1425, 0.0025, 0.3939], ["O", 0.2389, 0.1605, 0.9903], ["Si", 0.905, 0.5764, 0.3616], ["O", 0.4247, 0.867, 0.68], ["Si", 0.668, 0.5021, 0.2734], ["Hf", 0.7755, 0.0127, 0.7836], ["N", 0.6731, 0.4145, 0.1604], ["O", 0.7771, 0.5011, 0.5735], ["O", 0.2281, 0.8034, 0.6065], ["O", 0.3926, 0.6366, 0.7688], ["O", 0.7319, 0.6398, 0.7573], ["Hf", 0.2919, 0.5365, 0.12], ["N", 0.0087, 0.2029, 0.511], ["Hf", 0.0092, 0.1108, 0.3665], ["Hf", 0.4701, 0.4546, 0.7724], ["O", 0.8672, 0.3335, 0.7257], ["Hf", 0.0531, 0.2251, 0.075], ["N", 0.3858, 0.1308, 0.7007], ["Hf", 0.7216, 0.5976, 0.9156], ["O", 0.2929, 0.3909, 0.7445], ["O", 0.2687, 0.6945, 0.9872], ["N", 0.5996, 0.4652, 0.8958], ["O", 0.8793, 0.8109, 0.6239], ["Si", 0.5769, 0.9387, 0.2862], ["O", 0.8584, 0.6854, 0.4397], ["O", 0.5813, 0.7518, 0.5815], ["Si", 0.2945, 0.0193, 0.9689], ["O", 0.6994, 0.8709, 0.3417], ["O", 0.9505, 0.6252, 0.2363], ["O", 0.4958, 0.8179, 0.2622], ["N", 0.0617, 0.7857, 0.0768], ["Si", 0.1083, 0.5867, 0.4964], ["O", 0.8495, 0.1798, 0.8724], ["N", 0.8335, 0.068, 0.6226], ["Hf", 0.7078, 0.303, 0.8421], ["O", 0.4312, 0.257, 0.1241], ["O", 0.6014, 0.3506, 0.702], ["Hf", 0.2876, 0.2641, 0.2153], ["O", 0.0388, 0.6401, 0.619], ["O", 0.9438, 0.9153, 0.397], ["N", 0.6676, 0.2461, 0.0184], ["Si", 0.0617, 0.5479, 0.7287], ["O", 0.8178, 0.0801, 0.3423], ["O", 0.8927, 0.2738, 0.1328], ["Si", 0.9596, 0.2559, 0.8099], ["O", 0.9506, 0.9329, 0.8393]]}, "run_times": ["r²SCAN and HSE06 on the channel's crystal in our DFT code (4 atoms): 11 s on 16 vCPUs (Intel Xeon).", "melt, quench and vibrations of the glass with PET-MAD, 6 runs (115 atoms): 854 to 1,051 s each on 4 vCPUs (Intel Xeon).", "r²SCAN relaxation of the glass in our DFT code, 6 runs (115 atoms): 236 to 653 s each on 16 vCPUs (AMD EPYC, Intel Xeon).", "levels of the glass in our DFT code, once with HSE06 and twice with dielectric-dependent PBE0, 6 runs (115 atoms): 371 to 862 s each on 16 vCPUs (AMD EPYC, Intel Xeon).", "melt and quench of the insulator on the channel with PET-MAD, 10 runs (291 atoms): 964 to 4,633 s each on 16 vCPUs (AMD EPYC, Intel Xeon).", "r²SCAN relaxation of the stack in our DFT code, 10 runs (381 atoms): 353 to 936 s each on 16 vCPUs (AMD EPYC, Intel Xeon)."]}